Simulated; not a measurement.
{"formula": "Fe2RhPt", "space_group": "Cmmm", "property": "Bader charges", "method": {"name": "r²SCAN, with Bader's analysis of the density", "program": "our DFT code", "known_error": "In our tests on over 100 crystals, our DFT code's and VASP's mean charges of an element differed by 0.01 e in the median, and by about 0.3 e at most, in perchlorates, where our DFT code's match a calculation with all the electrons."}, "notes": ["A Bader charge is not an oxidation state: in a salt it's usually smaller, and in an alloy it also counts how the atoms share the space.", "Our own script averages the atoms' charges, and gives any maximum of the density on a bond between two like atoms of a non-metal or metalloid to those atoms.", "Electrons between the atoms, as in an electride, count as an atom's unless the density has a maximum there.", "The values leave out spin–orbit coupling.", "The remaining notes are on the crystal's structure and ground state.", "r²SCAN puts the magnetic metals Cr, Fe and Co too low in energy beside many of their compounds, so one that has been made can seem unstable, most of all where that element is among its competing phases.", "r²SCAN can give a metal moments that are too large, or that the real one lacks, and can choose the wrong order."], "structure": {"cell": {"a": 5.584, "b": 6.949, "c": 2.791}, "sites": [["Fe", "4e", 0.25, 0.25, 0], ["Rh", "2c", 0.5, 0, 0.5], ["Pt", "2d", 0, 0, 0.5]], "relaxed_in": "r²SCAN", "starting_structure": "a calculated one from the Alexandria database"}, "values": {"mean_charges_e": {"Fe": 0.75, "Rh": -0.57, "Pt": -0.92}, "mean_basin_volumes_Å3": {"Fe": 10.0, "Rh": 16.1, "Pt": 18.0}}, "ground_state": {"method": "r²SCAN", "program": "our DFT code", "energy_above_hull_meV_per_atom": 33, "magnetic_order": "antiferromagnetic"}, "run_times": {"this_property": ["Our DFT code, r²SCAN single point with Bader charges (8 atoms, 810 k-points, spin-polarised): 46 s on 16 vCPUs (Intel Xeon)."]}}